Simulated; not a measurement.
{"formula": "Ba2InWO6", "space_group": "I4/mmm", "property": "altermagnetism and spin splitting", "method": {"name": "r²SCAN+U (U = 3 eV on W)", "program": "dft", "known_error": "Its classing of a given order agreed with a second analysis for all 137 antiferromagnets in our tests, so it is as sure as the calculated order and structure."}, "notes": ["In the calculated order, spins are opposed in half of the W–W pairs at 5.84 Å and in all at 5.90 Å. The real crystal's pattern can be another.", "The values leave out spin–orbit coupling.", "The remaining notes are on the crystal's structure and ground state.", "The gap in r²SCAN+U may be too narrow, but a U on Mo or W can also open a gap in a crystal that is really a metal.", "The magnetic orders were compared without spin–orbit coupling, which is strong on W, and can change which is lowest.", "r²SCAN+U can choose the wrong magnetic order, or give one to a crystal that really has none.", "A U can give moments to a compound with one d electron that really has none, as it does the metal SrVO₃, and VO₂, whose ions really pair."], "values": {"is_altermagnet": false, "largest_spin_moment_within_a_sphere_μB": 0.42}, "structure": {"cell": {"a": 5.896, "c": 8.173}, "sites": [["Ba", "4d", 0, 0.5, 0.25], ["In", "2a", 0, 0, 0], ["W", "2b", 0, 0, 0.5], ["O", "4e", 0, 0, 0.2661], ["O", "8h", 0.2577, 0.2577, 0]], "relaxed_in": "r²SCAN+U (U = 3 eV on W)", "starting_structure": "a calculated one from the Alexandria database"}, "ground_state": {"method": "r²SCAN+U", "program": "dft", "energy_above_hull_meV_per_atom": 22, "magnetic_order": "antiferromagnetic"}, "notes_on_the_results": {"notes": ["It isn't an altermagnet, since a translation takes one spin's atoms to the other's, which makes the two spins' bands the same at every k-point. None of the orders that were searched is one."]}}